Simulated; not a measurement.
{"formula": "NiPd2I6", "space_group": "C2/m", "property": "magnetic ground state among collinear orders", "method": {"name": "r²SCAN+U+rVV10 (U = 2.4 eV on Ni)", "program": "dft", "known_error": "On oxides and halides with a U in our tests, it told rightly whether a magnet has a net moment or is an antiferromagnet in 158 of 184, missed measured ordered moments by 0.3 μB on average, and gave an order to 10 of 11 that really have none. Its competing phases and elements may have used any of our builds. Put on one zero, their energies agreed within 0.13 meV per atom in nine of ten, but about one magnetic run in fifty ended in another state."}, "notes": ["The moments are spins alone, and a site's is that within a sphere whose radius is about 0.4 of its atom's shortest bond.", "A label such as I1 counts that element's sites, in the structure's order.", "The values with spin–orbit coupling rest on a further run, with no atom moved and the spins started along c. All the others leave it out."], "caution": "Some of these results are doubtful; see the notes after them.", "structure": {"cell": {"a": 14.356, "b": 3.855, "c": 11.578, "beta": 114.18}, "sites": [["Ni", "2a", 0, 0, 0], ["Pd", "4i", 0.284, 0, 0.6757], ["I", "4i", 0.0804, 0, 0.2742], ["I", "4i", 0.3507, 0, 0.3702], ["I", "4i", 0.3709, 0, 0.0049]], "relaxed_in": "r²SCAN+U+rVV10 (U = 2.4 eV on Ni)", "starting_structure": "a calculated one from the Alexandria database"}, "values": {"magnetic_order": "antiferromagnetic", "kind_of_order_is_decided_in_this_method": true, "net_moment_μB_per_formula_unit": 0.0, "site_moments_μB": {"Ni": [1.51, -1.51], "I1": [0.03, -0.03], "I3": [0.1, -0.1]}, "with_spin_orbit": {"sizes_of_spin_moments_μB": {"Ni": 1.5}}, "without_it_on_the_same_k_points": {"sizes_of_spin_moments_μB": {"Ni": 1.51}}, "list_of_orders": [{"order": "the ground state's order (spins opposed in none of the Ni–Ni pairs at 3.85 Å, all at 7.47 Å and all at 10.98 Å)", "energy_meV_per_magnetic_atom": -10.7}, {"order": "spins opposed in none of the Ni–Ni pairs at 3.85 Å, all at 7.47 Å and none at 10.98 Å", "energy_meV_per_magnetic_atom": -10.6}, {"order": "spins opposed in none of the Ni–Ni pairs at 3.85 Å, none at 7.47 Å and all at 10.98 Å", "energy_meV_per_magnetic_atom": 0.0}, {"order": "parallel spins", "energy_meV_per_magnetic_atom": 0}, {"order": "spins opposed in all of the Ni–Ni pairs at 3.85 Å, half at 7.47 Å and half at 10.98 Å", "energy_meV_per_magnetic_atom": 3.8}]}, "ground_state": {"method": "r²SCAN+U+rVV10", "program": "dft", "energy_above_hull_meV_per_atom": 65}, "notes_on_the_results": {"notes": ["By their coarse meshes of k-points, the list's energies can be several meV off.", "The crystal's relaxation moved far from the starting structure.", "Spins are parallel out to 3.86 Å, and opposed in all of the Ni–Ni pairs at 7.43 Å and in none at 7.71 Å. The spins form alternating (100) layers, 6.5 Å apart.", "This is the lowest state found from 15 collinear starts. The list's distances and energies, per Ni, are from rougher runs with fewer k-points, on the structure relaxed from parallel spins. With the two compared states relaxed and with the full k-points, this state lies 12.0 meV per Ni below parallel spins. The list leaves out the state without moments, which lies at +1166.", "The electrons with a U may settle in several states, and this is the lowest that a search found in this cell.", "The crystal comes out as a metal with its U, which suits insulators: a U favours moments, and an order of charges or orbitals that would open a gap can be missed.", "Spin–orbit coupling takes the ground state's density of states at the Fermi level from 0.08 to 0.11 per eV per atom."]}}